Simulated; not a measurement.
{"formula": "Ca4InSnP2", "space_group": "Amm2", "property": "Bader charges", "method": {"name": "r²SCAN+rVV10, with Bader's analysis of the density", "program": "our DFT code", "known_error": "In our tests on over 100 crystals, our DFT code's and VASP's mean charges of an element differed by 0.01 e in the median, and by about 0.3 e at most, in perchlorates, where our DFT code's match a calculation with all the electrons."}, "notes": ["A Bader charge is not an oxidation state: in a salt it's usually smaller, and in an alloy it also counts how the atoms share the space.", "Our own script averages the atoms' charges, and gives any maximum of the density on a bond between two like atoms of a non-metal or metalloid to those atoms.", "Electrons between the atoms, as in an electride, count as an atom's unless the density has a maximum there.", "The values leave out spin–orbit coupling."], "structure": {"cell": {"a": 5.434, "b": 4.033, "c": 20.591}, "sites": [["Ca", "2a", 0, 0, 0], ["Ca", "2a", 0, 0, 0.1896], ["Ca", "2b", 0.5, 0, 0.3799], ["Ca", "2b", 0.5, 0, 0.5711], ["In", "2a", 0, 0, 0.8278], ["Sn", "2b", 0.5, 0, 0.7443], ["P", "2a", 0, 0, 0.597], ["P", "2b", 0.5, 0, 0.9722]], "relaxed_in": "r²SCAN+rVV10", "starting_structure": "a calculated one from the Open Quantum Materials Database"}, "values": {"mean_charges_e": {"Ca": 1.4, "In": -0.63, "Sn": -0.99, "P": -1.99}, "mean_basin_volumes_Å3": {"Ca": 15.3, "In": 41.8, "Sn": 46.0, "P": 38.3}}, "ground_state": {"method": "r²SCAN+rVV10", "program": "our DFT code", "energy_above_hull_meV_per_atom": 142, "magnetic_order": "none"}, "run_times": {"this_property": ["Our DFT code, r²SCAN+rVV10 single point with Bader charges (8 atoms, 400 k-points): 10 s on 16 vCPUs (AMD EPYC)."]}}